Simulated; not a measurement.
{"formula": "Ba3NdRu2O9", "space_group": "P6_3/mmc", "property": "magnetic ground state among collinear orders", "method": {"name": "r²SCAN", "program": "our DFT code", "known_error": "On insulators without a U in our tests, it told rightly whether a magnet has a net moment or is an antiferromagnet in 124 of 135, missed measured ordered moments by 0.4 μB on average, and gave an order to 9 of 22 that really have none. Its competing phases and elements may have used one too. Put on one zero, their energies agreed within 0.13 meV per atom in nine of ten, but about one magnetic run in fifty ended in another state."}, "notes": ["The moments are spins alone, and a site's is that within a sphere whose radius is about 0.4 of its atom's shortest bond. That holds only a third to three quarters of a 4d or 5d ion's spin.", "A label such as O1 counts that element's sites, in the structure's order.", "Nd is calculated as trivalent, with its 4f electrons held in the core, so their moment and levels are left out. Its PAW file is pslibrary's, regenerated with an added f projector that was set by agreement with VASP."], "caution": "Some of these results are doubtful; see the notes after them.", "structure": {"cell": {"a": 5.954, "c": 14.896}, "sites": [["Ba", "2b", 0, 0, 0.25], ["Ba", "4f", "1/3", "2/3", 0.1075], ["Nd", "2a", 0, 0, 0], ["Ru", "4f", "1/3", "2/3", 0.6642], ["O", "6h", 0.5106, 0.0212, 0.25], ["O", "12k", 0.1775, 0.355, 0.594]], "relaxed_in": "r²SCAN", "starting_structure": "a measured one from the Crystallography Open Database"}, "values": {"magnetic_order_without_4f_moments": "antiferromagnetic", "kind_of_order_is_decided_in_this_method": true, "net_moment_without_4f_moments_μB_per_formula_unit": 0.0, "site_moments_without_4f_moments_μB": {"Ru": [1.35, -1.35], "O1": [0.09, -0.09], "O2": [0.11, -0.11]}, "list_of_orders": [{"order": "the ground state's order (spins opposed in none of the Ru–Ru pairs at 2.56 Å, 2/3 at 5.95 Å and 2/3 at 5.98 Å)", "energy_meV_per_magnetic_atom": -16.0}, {"order": "spins opposed in none of the Ru–Ru pairs at 2.56 Å, none at 5.95 Å and all at 5.98 Å", "energy_meV_per_magnetic_atom": -15.1}, {"order": "spins opposed in none of the Ru–Ru pairs at 2.56 Å, 2/3 at 5.95 Å and 1/3 at 5.98 Å", "energy_meV_per_magnetic_atom": -11.1}, {"order": "parallel spins", "energy_meV_per_magnetic_atom": 0}, {"order": "spins opposed in all of the Ru–Ru pairs at 2.56 Å, none at 5.95 Å and none at 5.98 Å", "energy_meV_per_magnetic_atom": 80}]}, "ground_state": {"method": "r²SCAN", "program": "our DFT code", "energy_above_hull_meV_per_atom": 0}, "notes_on_the_results": {"notes": ["By their coarse meshes of k-points, the list's energies can be several meV off.", "Spins are parallel out to 2.56 Å, and opposed in 2/3 of the Ru–Ru pairs at 5.95 Å and in 2/3 at 5.98 Å. The spins form alternating (110) layers, 3.0 Å apart.", "This is the lowest state found from ten collinear starts. The list's distances and energies, per Ru, are from rougher runs with fewer k-points, on the structure relaxed from parallel spins. With the two compared states relaxed and with the full k-points, this state lies 16.2 meV per Ru below parallel spins. The list leaves out further states, from +51 up. In the list, the state at +80 is a metal.", "Without a U, the gap in r²SCAN of a compound with moments on an open d shell can be several times too narrow.", "The ground state leaves out spin–orbit coupling, which is strong on Ru, and can change or remove the moments, and with them the order and any gap."]}}